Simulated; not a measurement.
{"formula": "CaHgCl2", "space_group": "R-3m", "property": "spin–orbit splittings at the band edges", "method": {"name": "r²SCAN with spin–orbit coupling", "program": "dft", "known_error": "In our tests on 11 semiconductors with no atom heavier than tellurium, r²SCAN's split-off energies were typically 5% under the measured ones (in Carrier and Wei, arXiv:cond-mat/0403409), while its gaps are usually too narrow, and its spin splittings have had only one test against measurement (Sakano et al., arXiv:1205.3005)."}, "notes": ["The bands, and so the gap, were made self-consistent with spin–orbit coupling, with no atom moved.", "The crystal has an inversion, which with time reversal keeps every level twofold, so no band's spins are split.", "Coordinates of k are in the reciprocal axes of the conventional cell.", "The remaining notes are on the crystal's structure and ground state.", "The gap of a halide in r²SCAN+rVV10 is typically 25 to 35% too narrow, by our tests.", "With spin–orbit coupling a gap in r²SCAN+rVV10 is usually too narrow, so it needn't be nearer the real one than the gap without."], "values": {"r²SCAN_gap_without_the_coupling_eV": 3.34, "r²SCAN_gap_with_the_coupling_eV": 3.23, "valence_top_at": "near k = (0.33, 0.33, 0)", "conduction_bottom_at": "zone-boundary point k = (0, 0.5, 1)", "valence_spin_splitting_meV": 0, "valence_spin_splitting_coefficient_α_eV_Å": 0, "conduction_spin_splitting_meV": 0, "conduction_spin_splitting_coefficient_α_eV_Å": 0}, "structure": {"cell": {"a": 4.012, "c": 26.536}, "sites": [["Ca", "3a", 0, 0, 0], ["Hg", "3b", 0, 0, 0.5], ["Cl", "6c", 0, 0, 0.2793]], "relaxed_in": "r²SCAN+rVV10", "starting_structure": "a calculated one from the Alexandria database"}, "ground_state": {"method": "r²SCAN+rVV10", "program": "dft", "energy_above_hull_meV_per_atom": 118, "magnetic_order": "none"}, "notes_on_the_results": {"notes": ["Without the coupling, neither edge is a threefold level that lies clear of the other bands, so no split-off energy is given.", "The remaining notes are on the crystal's structure and ground state.", "The crystal's relaxation began in space group C2/m with 4 atoms in the primitive cell, and ended within 0.03 Å of the higher symmetry of space group R-3m."]}, "run_times": {"this_property": ["r²SCAN single point, 2 runs (4 atoms): 7 s (72 k-points) and 11 s (288 k-points) on 4 vCPUs (Intel Xeon).", "r²SCAN single point with band energies, 3 runs (4 atoms, 72 k-points): from 6 s (bands at 15 k-points) to 13 s (bands at 132 k-points) on 4 vCPUs (Intel Xeon), summing to 29 s.", "r²SCAN+SOC single point with band energies (4 atoms, 72 k-points, with a search for the band edges over many further k-points): 9 s on 16 vCPUs (Intel Xeon).", "Together these used 5.5 vCPU-minutes."]}}